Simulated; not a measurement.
{"formula": "Hf5VN6", "space_group": "C2/m", "property": "magnetic ground state among collinear orders", "method": {"name": "r²SCAN", "program": "dft", "known_error": "On metals of V to Ni other than oxides and halides in our tests, it told rightly whether a magnet has a net moment or is an antiferromagnet in 82 of 96, made strong magnets' net moments 14% too large on average, and gave moments to 13 of 22 that have no magnetic order. Its competing phases and elements may have used any of our builds. Put on one zero, their energies agreed within 0.13 meV per atom in nine of ten, but about one magnetic run in fifty ended in another state."}, "notes": ["The moments are spins alone, and a site's is that within a sphere whose radius is about 0.4 of its atom's shortest bond.", "A label such as Hf1 counts that element's sites, in the structure's order.", "The values with spin–orbit coupling rest on a further run, with no atom moved and the spins started along c. All the others leave it out.", "Plain r²SCAN's moments in the antiferromagnetic metals that we tested were about right where the measured ones are large, but 1 to 2 μB too high where those are about 2 μB or less. Plain r²SCAN also gives moments, small or large, to many metals that have no magnetic order."], "caution": "Some of these results are doubtful; see the notes after them.", "values": {"magnetic_order": "antiferromagnetic", "kind_of_order_is_decided_in_this_method": true, "net_moment_μB_per_formula_unit": 0.0, "site_moments_μB": {"Hf1": [0.03, -0.03, 0.0], "V": [1.77, -1.77]}, "with_spin_orbit": {"sizes_of_spin_moments_μB": {"V": 1.77}}, "without_it_on_the_same_k_points": {"sizes_of_spin_moments_μB": {"V": 1.77}}, "list_of_orders": [{"order": "the ground state's order (spins opposed in 5/8 of the V–V pairs at 5.50 Å and half at 6.35 Å)", "energy_meV_per_magnetic_atom": -127}, {"order": "spins opposed in 3/4 of the V–V pairs at 5.50 Å and none at 6.35 Å", "energy_meV_per_magnetic_atom": -118}, {"order": "spins opposed in half of the V–V pairs at 5.50 Å and all at 6.35 Å", "energy_meV_per_magnetic_atom": -103}, {"order": "spins opposed in 3/4 of the V–V pairs at 5.50 Å and all at 6.35 Å", "energy_meV_per_magnetic_atom": -68}, {"order": "parallel spins", "energy_meV_per_magnetic_atom": 0}]}, "structure": {"cell": {"a": 5.498, "b": 9.536, "c": 5.49, "beta": 109.44}, "sites": [["Hf", "2a", 0, 0, 0], ["Hf", "4g", 0, 0.3386, 0], ["Hf", "4h", 0, 0.1654, 0.5], ["V", "2d", 0, 0.5, 0.5], ["N", "4i", 0.2504, 0, 0.7459], ["N", "8j", 0.2505, 0.1664, 0.2497]], "relaxed_in": "r²SCAN", "starting_structure": "a calculated one from the Alexandria database"}, "ground_state": {"method": "r²SCAN", "program": "dft", "energy_above_hull_meV_per_atom": 35}, "notes_on_the_results": {"notes": ["By their coarse meshes of k-points, the list's energies can be several meV off.", "Spins are opposed in 5/8 of the V–V pairs at 5.50 Å and in half at 6.35 Å.", "This is the lowest state found from eight collinear starts. The list's distances and energies, per V, are from rougher runs with fewer k-points, on the structure relaxed from parallel spins. With the two compared states relaxed and with the full k-points, this state lies 122 meV per V below parallel spins. The list leaves out further states, from −63 up."]}}